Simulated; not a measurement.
{"formula": "Sr2CaGe2", "space_group": "P4/mbm", "property": "electric field gradients and quadrupole couplings", "method": {"name": "r²SCAN", "program": "dft", "known_error": "In our tests on 74 crystals, none a known magnet or with a U, 83 quadrupole couplings lay typically 10% from the measured ones, but small ones can be far off, and in four salts with nearly degenerate d orbitals Fe's Mössbauer splittings were mostly 1.6 to 3 times too large."}, "notes": ["The gradients are for atoms at rest. Vzz is the tensor's principal value of largest size. A coupling is the size of eQVzz/h, for the isotope's tabulated quadrupole moment Q (Stone, IAEA, INDC(NDS)-0833, 2021).", "The gradients are those of the magnetic state, whose order, uneven filling of the orbitals or slight distortion can give a site a gradient or an asymmetry that the structure's symmetry forbids. Where it makes a site's atoms differ, the largest is given. An NQR line leaves out the hyperfine field of that order, which would split it."], "caution": "Some of these results are doubtful; see the notes after them.", "values": {"sites": {"Sr": {"Vzz_1e21_V_per_m2": 3.43, "asymmetry": 0.53, "isotope": "87Sr", "quadrupole_coupling_size_MHz": 25.3, "highest_NQR_line_MHz": 4.12}, "Ca": {"Vzz_1e21_V_per_m2": 3.1, "asymmetry": 0.0, "Vzz_axis": "along c", "isotope": "43Ca", "quadrupole_coupling_size_MHz": 3.05, "highest_NQR_line_MHz": 0.654}, "Ge": {"Vzz_1e21_V_per_m2": -5.69, "asymmetry": 0.96, "isotope": "73Ge", "quadrupole_coupling_size_MHz": 27.0, "highest_NQR_line_MHz": 4.14}}}, "structure": {"cell": {"a": 8.059, "c": 4.685}, "sites": [["Sr", "4g", 0.1741, 0.6741, 0], ["Ca", "2b", 0, 0, 0.5], ["Ge", "4h", 0.3875, 0.8875, 0.5]], "relaxed_in": "r²SCAN", "starting_structure": "a calculated one from the Alexandria database"}, "ground_state": {"method": "r²SCAN", "program": "dft", "energy_above_hull_meV_per_atom": 96, "magnetic_order": "ferromagnetic", "kind_of_order_is_decided_in_this_method": false}, "notes_on_the_results": {"notes": ["At Sr and Ge, a coarser mesh of k-points may change the gradient by up to a quarter, or by 0.04 × 10²¹ V/m² where it is small.", "Where the asymmetry is near 1, Vzz's sign and axis say little.", "The remaining notes are on the crystal's structure and ground state.", "The magnetic order is undecided, since a rougher run with opposed spins, which are slight within the atomic spheres, ended near or below parallel spins and wasn't followed up. DFT often gives a metal weak moments that the real one lacks, so this one's may not be real."]}, "run_times": {"this_property": ["r²SCAN single point with electric field gradients, 2 runs (10 atoms, spin-polarised): 33 s (576 k-points) and 2.2 min (1,200 k-points) on 16 vCPUs."]}}